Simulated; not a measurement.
{"formula": "MgFeTi(PO4)3", "space_group": "R3c", "property": "surface energy and band edges", "of": {"face": "(0 1 -1 5)", "terminations": ["FeO (out of FePO2), with O at 0.28 Å, O at 0.58 Å, PO (out of PO2) at 0.80 Å, Mg at 1.01 Å, O (out of PO2) at 1.12 Å, half a plane of O at 1.44 Å, FePO (out of FePO2) at 1.81 Å and O at 2.07 Å beneath it as cut", "Ti, with O (out of FePO2) at 0.13 Å, O at 0.32 Å, half a plane of O at 0.61 Å, PO (out of PO2) at 0.84 Å, O (out of PO2) at 1.13 Å, O at 1.49 Å, Ti at 1.79 Å, PO (out of FePO2) at 1.92 Å and O at 2.11 Å beneath it as cut"]}, "method": {"name": "r²SCAN+U (U = 2.5 eV on Fe and 1.4 eV on Ti) on a slab", "program": "dft"}, "notes": ["The cut isn't flat, but goes round some atoms.", "The cut breaks 5.8 Mg–O (2.12 to 2.16 Å), 4.1 Fe–O (2.07 Å) and 4.1 Ti–O (2.05 Å) bonds per nm², for the two new faces together.", "The slab's two sides differ, so its energy and stress are their means, and any pair of numbers is in the order of the terminations.", "With a U, the d or f electrons at a face may have several states, and no other was sought.", "The slab is bare and stoichiometric. A learned potential (PET-OMat) chose its cut.", "The remaining notes are on the crystal's structure and ground state.", "In our tests on oxides, the gap in r²SCAN with a U missed measured ones by 0.5 eV on average, and was about as often too wide as too narrow.", "r²SCAN+U can choose the wrong magnetic order, or give one to a crystal that really has none."], "caution": "Some of these results are doubtful; see the notes after them.", "values": {"mean_surface_energy_J_per_m2": null, "ionisation_energy_eV": null, "electron_affinity_eV": null}, "structure": {"cell": {"a": 8.553, "c": 20.486}, "sites": [["Mg", "6a", 0, 0, 0.0004], ["Fe", "6a", 0, 0, 0.1425], ["Ti", "6a", 0, 0, 0.3541], ["P", "18b", 0.0383, 0.3702, 0.4139], ["O", "18b", 0.0032, 0.1913, 0.8085], ["O", "18b", 0.0175, 0.1809, 0.4237], ["O", "18b", 0.1447, 0.463, 0.3535], ["O", "18b", 0.166, 0.4824, 0.7397]], "relaxed_in": "r²SCAN+U (U = 2.5 eV on Fe and 1.4 eV on Ti)", "starting_structure": "a calculated one from the Materials Project", "slab": {"atoms": 180, "thickness_A": 17.9, "surface_cell": {"a": 8.55, "b": 14.74, "gamma": 73.1}}}, "ground_state": {"method": "r²SCAN+U", "program": "dft", "energy_above_hull_meV_per_atom": 3, "magnetic_order": "antiferromagnetic"}, "notes_on_the_results": {"notes": ["As cut, the slab has an electric field inside, from a polar cut or from charge that passes between its sides, and it wasn't relaxed. Another termination of this face needn't have one. Such a field tilts a slab's levels, and makes its energy depend on its thickness. So its figures are unreliable, and none is given as a value."], "on_the_method": {"known_error": "None applies, since it gives no value."}}, "run_times": {"this_property": ["The learned potential PET-OMat, first guess at the structure, which DFT may not use (36 atoms): 17 s on 4 vCPUs (AMD EPYC).", "The learned potential PET-OMat, screening and relaxations of candidate slabs, 10 runs: from 9 s (at most 96 atoms) to 25 min (at most 200 atoms, 11 faces) on 16 vCPUs, summing to 54 min.", "r²SCAN+U single point, 18 runs (spin-polarised): from 18 s (36 atoms, 36 k-points) to 43 min (216 atoms, 4 k-points, cell with vacuum) on 16 vCPUs, summing to 3.3 h.", "r²SCAN+U single point, 2 runs (36 atoms, 36 k-points, spin-polarised): 2.2 to 3.0 min each on 4 vCPUs.", "r²SCAN+U single point, 4 runs (spin-polarised, cell with vacuum): from 15 min (180 atoms, 28 k-points) to 43 min (180 atoms, 35 k-points) on 32 vCPUs, summing to 1.7 h.", "r²SCAN+U single point with band energies (36 atoms, 16 k-points, bands at 1 k-point, spin-polarised): 25 s on 4 vCPUs (Intel Xeon).", "HSE06 single point (36 atoms, 16 k-points, spin-polarised): 94 s on 16 vCPUs (Intel Xeon).", "Together these used 123 vCPU-hours.", "These runs were for 6 cuts of its faces together."]}}